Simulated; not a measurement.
{"formula": "Nb2Ru3Ir3", "space_group": "Pmmm", "property": "plasma frequency and Fermi velocity", "method": {"name": "r²SCAN", "program": "The DFT code and BoltzTraP2 26.3.1", "known_error": "In our tests on 28 metals, its plasma frequencies missed the measured ones by 13% in the median and were mostly too high, most of all in the magnets Fe and FeSn, at 1.7 and 2.6 times the measured."}, "notes": ["BoltzTraP2 interpolated the bands from 14712 irreducible k-points. The sums over the Fermi surface are at 300 K, without spin–orbit coupling. The plasma frequency is Drude's, unscreened. All electrons are taken to have one mean free path λ, which isn't calculated. Correlations that make electrons heavier are left out."], "structure": {"cell": {"a": 3.886, "b": 3.886, "c": 7.761}, "sites": [["Nb", "2q", 0, 0, 0.2479], ["Ru", "1b", 0.5, 0, 0], ["Ru", "1d", 0.5, 0, 0.5], ["Ru", "1e", 0, 0.5, 0], ["Ir", "1g", 0, 0.5, 0.5], ["Ir", "2t", 0.5, 0.5, 0.2502]], "relaxed_in": "r²SCAN", "starting_structure": "a calculated one from the Alexandria database"}, "values": {"plasma_frequency_eV": 6.15, "rms_fermi_velocity_1e5_m_per_s": 5.07, "resistivity_times_mean_free_path_1e-16_ohm_m2": 7.37, "lowest_plasma_frequency_eV": 5.45, "highest_plasma_frequency_eV": 6.5, "resistivity_times_mean_free_path_along_best_axis_1e-16_ohm_m2": 6.6, "resistivity_times_mean_free_path_along_worst_axis_1e-16_ohm_m2": 9.47}, "ground_state": {"method": "r²SCAN", "program": "dft", "energy_above_hull_meV_per_atom": 4, "magnetic_order": "none"}, "notes_on_the_results": {"notes": ["The plasma frequency is 6.50 eV along b, 6.45 along a and 5.45 along c, with a root mean square of 6.15. On their own k-mesh, these sums have 0.83 states per eV and atom at the Fermi level.", "The resistivity times λ is 6.60 × 10⁻¹⁶ Ω m² along b, 6.66 along a and 9.47 along c, with a harmonic mean of 7.37."]}, "run_times": {"this_property": ["r²SCAN single point with band energies (8 atoms, 392 k-points, bands at 117 k-points): 22 s on 4 vCPUs (AMD EPYC).", "r²SCAN single point with band energies, 26 runs (8 atoms, 392 k-points): from 10 s (bands at 300 k-points) to 50 s (bands at 1,071 k-points) on 16 vCPUs (AMD EPYC), summing to 7.8 min.", "BoltzTraP2, band interpolation and Boltzmann transport, 4 runs (8 atoms, 11 bands): from 5 s (117 irreducible k-points) to 27 s (1,956 irreducible k-points) on 4 vCPUs (AMD EPYC), summing to 49 s.", "BoltzTraP2, band interpolation and Boltzmann transport, 2 runs (8 atoms, 11 bands): 2.0 min (5,355 irreducible k-points) and 13 min (14,712 irreducible k-points) on 32 vCPUs.", "Together these used 10 vCPU-hours."]}}